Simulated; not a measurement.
{"formula": "AgMgGaSe3", "space_group": "Cm", "property": "electric field gradients and quadrupole couplings", "method": {"name": "r²SCAN+rVV10", "program": "dft", "known_error": "In our tests on 74 crystals, 83 quadrupole couplings of various elements lay typically 10% from the measured ones, and within 25% four times in five, though small ones can be far off."}, "notes": ["The gradients are for atoms at rest. Vzz is the tensor's principal value of largest size. A coupling is the size of eQVzz/h, for the isotope's tabulated quadrupole moment Q (Stone, IAEA, INDC(NDS)-0833, 2021). A site's number counts its element's sites in the structure's order.", "The remaining notes are on the crystal's structure and ground state.", "r²SCAN+rVV10 puts Cu's and Ag's filled d levels too high, so such a compound's gap is typically 0.6 to 1.1 eV too narrow, and can close."], "caution": "Some of these results are doubtful; see the notes after them.", "values": {"sites": {"Ag": {"Vzz_1e21_V_per_m2": -2.59, "asymmetry": 0.74}, "Mg": {"Vzz_1e21_V_per_m2": -0.51, "asymmetry": 0.93, "isotope": "25Mg", "quadrupole_coupling_size_MHz": 2.47, "highest_NQR_line_MHz": 0.661}, "Ga": {"Vzz_1e21_V_per_m2": -5.02, "asymmetry": 0.27, "Vzz_axis": "at 21° to its shortest bond (to Se)", "isotope": "69Ga", "quadrupole_coupling_size_MHz": 20.8, "highest_NQR_line_MHz": 10.5}, "Se1": {"Vzz_1e21_V_per_m2": -18.1, "asymmetry": 0.96}, "Se2": {"Vzz_1e21_V_per_m2": 20.8, "asymmetry": 0.29}, "Se3": {"Vzz_1e21_V_per_m2": 17.9, "asymmetry": 0.34}}}, "structure": {"cell": {"a": 13.703, "b": 4.054, "c": 6.005, "beta": 115.62}, "sites": [["Ag", "2a", 0, 0, 0], ["Mg", "2a", 0.3277, 0, 0.3174], ["Ga", "2a", 0.6592, 0, 0.6696], ["Se", "2a", 0.1669, 0, 0.4378], ["Se", "2a", 0.4983, 0, 0.7187], ["Se", "2a", 0.8185, 0, 0.0542]], "relaxed_in": "r²SCAN+rVV10", "starting_structure": "a calculated one, made by putting other elements into a structure from the Materials Project or the Crystallography Open Database and relaxing it with the learned potential PET-OMat"}, "ground_state": {"method": "r²SCAN+rVV10", "program": "dft", "energy_above_hull_meV_per_atom": 37, "magnetic_order": "none"}, "notes_on_the_results": {"notes": ["By Löwdin's projections, Ga's p orbital along the axis of Vzz holds 0.60 electrons, and the two across it 0.56 each on average. These counts move charge from anions to cations, so they compare only between sites with like neighbours, and to about 0.03 electron. So small an imbalance says little about the gradient.", "Where the asymmetry is near 1, Vzz's sign and axis say little."]}, "run_times": {"this_property": ["r²SCAN+rVV10 single point with electric field gradients (6 atoms, 243 k-points): 25 s on 4 vCPUs (AMD EPYC).", "r²SCAN+rVV10 single point (6 atoms, 243 k-points): 33 s on 4 vCPUs (AMD EPYC).", "Together these used 3.9 vCPU-minutes."]}}